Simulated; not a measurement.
{"formula": "Cu2GaSe2S", "space_group": "Cc", "property": "relaxed structure and formation energy", "method": {"name": "r²SCAN", "program": "dft", "known_error": "On compounds other than oxides and halides in our tests, it missed measured formation enthalpies by 0.06 eV per atom and volumes by 1.6% on average. Its competing phases and elements may have used one too. Put on one zero, their energies agreed within 0.13 meV per atom in nine of ten, but about one magnetic run in fifty ended in another state."}, "notes": ["A learned potential took the relaxation's first steps, and DFT finished it. No distortion of lower symmetry was looked for, except any that an order of spins or orbitals brings, so the crystal may be unstable against one.", "The hull is built from a list of measured and predicted phases of these elements, in the same method. Most of those were relaxed by a learned potential and then loosely by DFT, which in a few left the potential's cell as it was.", "In our tests the cohesive energies of 22 transition metals missed by 0.4 eV per atom on average, and a compound carries its elements' errors in proportion.", "The states at the Fermi level are averaged over about 0.1 eV.", "A label such as Cu1 counts that element's sites, in the structure's order.", "The formation energy is relative to fcc Cu, α-Ga, trigonal Se and orthorhombic S₈."], "structure": {"cell": {"a": 6.673, "b": 11.586, "c": 6.617, "beta": 108.75}, "sites": [["Cu", "4a", 0, 0.091, 0], ["Cu", "4a", 0.0303, 0.2489, 0.4824], ["Ga", "4a", 0.0191, 0.41, 0.0077], ["Se", "4a", 0.3854, 0.0872, 0.1186], ["Se", "4a", 0.3984, 0.4149, 0.1222], ["S", "4a", 0.388, 0.2499, 0.6233]], "relaxed_in": "r²SCAN", "before_relaxation": {"source": "a calculated one from the Open Quantum Materials Database", "space_group": "Cc", "cell": {"a": 6.741, "b": 11.645, "c": 6.68, "beta": 109.16}, "sites": [["Cu", "4a", 0, 0.0905, 0], ["Cu", "4a", 0.0279, 0.2497, 0.4836], ["Ga", "4a", 0.0172, 0.4082, 0.0097], ["Se", "4a", 0.383, 0.0872, 0.1183], ["Se", "4a", 0.3978, 0.4145, 0.1225], ["S", "4a", 0.3849, 0.252, 0.6246]]}}, "values": {"formation_energy_eV_per_atom": -0.502, "energy_above_hull_meV_per_atom": 2, "cohesive_energy_eV_per_atom": 3.61, "band_gap_eV": 0.0, "states_at_fermi_level_per_eV_per_atom": 0.48, "unenhanced_sommerfeld_coefficient_mJ_per_K2_per_mol_of_atoms": 1.13, "density_g_per_cm3": 5.3, "volume_Å3_per_atom": 20.19, "magnetic_order": "none", "dimensions_of_bonding": 3, "is_polar": true, "nearest_neighbours_Å": {"Cu–S": 2.24, "Ga–S": 2.28, "Cu–Se": 2.37}, "neighbours": {"Cu1": "1 S at 2.24 Å and 3 Se (2 at 2.37 and 1 at 2.44 Å) [CuSSe₃ tetrahedron, angles 105 to 115°]", "Cu2": "2 S at 2.26 and 2.27 Å and 2 Se at 2.40 and 2.43 Å [CuS₂Se₂ tetrahedron, angles 104 to 118°]", "Ga": "1 S at 2.28 Å and 3 Se (1 at 2.40 and 2 at 2.44 Å) [GaSSe₃ tetrahedron, angles 105 to 113°]", "Se1": "2 Cu at 2.43 and 2.44 Å and 2 Ga at 2.44 Å", "Se2": "3 Cu (2 at 2.37 and 1 at 2.40 Å) and 1 Ga at 2.40 Å", "S": "3 Cu (1 at 2.24, 1 at 2.26 and 1 at 2.27 Å) and 1 Ga at 2.28 Å"}, "shortest_distances_of_other_pairs_Å": {"Cu–Cu": 3.61, "Cu–Ga": 3.63, "Ga–Ga": 3.91}, "lowest_mixture_of_other_formulas": [{"formula": "Cu2GaSe3", "space_group": "Cc", "share_of_atoms": 0.667, "formation_energy_eV_per_atom": -0.463, "structure_is_from": "OQMD"}, {"formula": "Cu2GaS3", "space_group": "Cc", "share_of_atoms": 0.333, "formation_energy_eV_per_atom": -0.585, "structure_is_from": "Alexandria"}], "energy_above_that_mixture_meV_per_atom": 2}, "notes_on_the_results": {"notes": ["Through its 3 Se and 1 S, Cu1 shares corners with 7 Cu (Cu–S/Se–Cu 107 to 112°) and 5 Ga. Through its 2 Se and 2 S, Cu2 shares corners with 7 Cu (Cu–S/Se–Cu 107 to 118°) and 5 Ga. Through its 3 Se and 1 S, Ga shares corners with 10 Cu and 2 Ga (Ga–Se–Ga 106°).", "No lower state came from starting with parallel or opposed spins."]}, "run_times": {"relaxation_and_ground_state": ["The learned potential PET-MAD, first guess at the structure, which DFT may not use (12 atoms): 10 s on 4 vCPUs (Intel Xeon).", "r²SCAN single point, 3 runs (12 atoms): from 30 s (36 k-points, spin-polarised) to 35 s (135 k-points, light settings) on 4 vCPUs (AMD EPYC), summing to 99 s.", "r²SCAN single point, 9 runs: from 16 s (12 atoms, 135 k-points, spin-polarised, light settings) to 41 s (24 atoms, 80 k-points, spin-polarised, light settings) on 16 vCPUs (AMD EPYC), summing to 4.0 min.", "r²SCAN relaxation (12 atoms, 180 k-points, 5 steps): 31 s on 16 vCPUs (AMD EPYC).", "r²SCAN single point with band energies (12 atoms, 192 k-points, bands at 269 k-points): 43 s on 16 vCPUs (AMD EPYC).", "Together these used 90 vCPU-minutes."]}}